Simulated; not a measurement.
{"formula": "CaLaPt", "space_group": "F-43m", "property": "pair of antisites", "of": {"defect": "Ca and La on each other's sites", "charge": 0}, "method": {"name": "r²SCAN supercell, relaxed in a fixed cell", "program": "dft", "known_error": "It wasn't checked against measurement; in our tests larger cells changed it by up to 0.52 eV, and may change it by more where the two atoms aren't neighbours or leave their sites."}, "notes": ["Two nearby atoms of unlike elements, from among Ca, La and Pt, were exchanged in a supercell of 48 atoms that repeats every 12.3 Å, and all atoms were relaxed in the fixed cell.", "The values leave out spin–orbit coupling."], "caution": "The crystal's structure or ground state is in some doubt; see the notes after the results.", "structure": {"cell": {"a": 7.081}, "sites": [["Ca", "4a", 0, 0, 0], ["La", "4b", 0.5, 0.5, 0.5], ["Pt", "4c", 0.25, 0.25, 0.25]], "relaxed_in": "r²SCAN", "starting_structure": "a calculated one from the Open Quantum Materials Database"}, "values": {"energy_to_exchange_two_nearby_atoms_eV": -0.43}, "ground_state": {"method": "r²SCAN", "program": "dft", "energy_above_hull_meV_per_atom": 75, "magnetic_order": "none"}, "notes_on_the_results": {"notes": ["The cheapest pair that stays exchanged is Ca–La (3.54 Å), whose exchange takes −0.43 eV. Since that is below zero, the crystal is lower with some atoms exchanged than in this order.", "The mean distance to the atoms that were nearest to each site goes from 3.07 to 2.93 Å with La on Ca's site (4 Pt) and from 3.07 to 3.18 Å with Ca on La's site (4 Pt, which end at 3.09 to 3.28 Å).", "The final run's finer k-points lowered the swap's energy by 0.10 eV, which is included. The swap is set against the supercell relaxed without it, which lies 0.12 eV under the undistorted crystal. A learned potential (PET-OMat) gave DFT its first guesses, and found no other low minimum by pushing the atoms around this pair, leaving aside any in which it goes back. Also relaxed: La–Pt (3.07 Å), 4.09 eV higher. That comparison is only on the relaxation's coarser k-points. Ca–Pt (3.07 Å), La–Pt (5.87 Å) and Ca–Pt (5.87 Å) don't count, since on relaxing one of the two atoms goes back to its own site, or to another site of its element, or a like atom takes the site that it left.", "The remaining notes are on the crystal's structure and ground state.", "Another structure of this formula, one from Alexandria in space group P4/mmm, lies 67 meV per atom below the crystal."]}, "run_times": {"this_property": ["The learned potential PET-OMat, relaxations of a supercell with an antisite pair, 2 runs (48 atoms): 30 s (3 defect positions) and 90 s (2 defect positions) on 16 vCPUs (AMD EPYC).", "r²SCAN relaxation in a fixed cell, 7 runs (48 atoms, 3×3×3 k-mesh): from 82 s (5 steps) to 5.5 min (20 steps) on 16 vCPUs, summing to 24 min.", "r²SCAN single point, 12 runs (48 atoms): from 79 s to 5.8 min (both of those: 3×3×3 k-mesh, spin-polarised) on 16 vCPUs, summing to 36 min.", "r²SCAN single point, 2 runs (3 atoms): 10 s (432 k-points) and 18 s (2,000 k-points) on 4 vCPUs (Intel Xeon).", "Together these used 17 vCPU-hours.", "Its runs, timed or not, include those on the perfect crystal."]}}